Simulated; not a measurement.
{"formula": "MgCdS2", "space_group": "C2/m", "property": "refractive index and optical absorption", "method": {"name": "r²SCAN by independent particles, moved to HSE06's gap, without excitons, local fields, phonons or spin–orbit coupling", "program": "dft", "known_error": "In our tests on 54 crystals with direct gaps over 1.2 eV, it missed the refractive index measured below the gap by 3% on average, while Abbe numbers were about a quarter too high, and absorption near the edge was often only half the measured."}, "notes": ["The onsets share the error of HSE06's gap. In our tests on 150 semiconductors to which it gave 1 to 4 eV, HSE06 missed the measured gap by 0.3 eV on average, and was up to about 1 eV too narrow in ionic ones.", "The remaining notes are on the crystal's structure and ground state.", "The gap in r²SCAN is typically 20 to 30% too narrow, by our tests."], "caution": "The crystal's structure or ground state is in some doubt; see the notes after the results.", "structure": {"cell": {"a": 13.36, "b": 4.352, "c": 7.514, "beta": 123.77}, "sites": [["Mg", "4i", 0.1261, 0, 0.4573], ["Cd", "4i", 0.3753, 0, 0.0395], ["S", "4i", 0.1158, 0, 0.779], ["S", "4i", 0.3664, 0, 0.6948]], "relaxed_in": "r²SCAN", "starting_structure": "a calculated one from the Alexandria database"}, "values": {"refractive_index_at_long_wavelengths": 2.2, "electronic_permittivity": 4.83, "refractive_index_at_589_nm": 2.29, "refractive_index_at_589_nm_by_polarisation": {"at 20° from c": 2.27, "along b": 2.28, "at 53° from a": 2.33}, "birefringence_at_long_wavelengths": 0.047, "birefringence_at_589_nm": 0.06, "abbe_number": 17, "onset_of_direct_absorption_at_1_per_μm_eV": 3.23, "onset_above_band_gap_eV": 0.17, "onset_of_direct_absorption_at_10_per_μm_eV": 4.18, "direct_absorption_at_589_nm_per_μm": 0, "efficiency_of_an_ideal_solar_cell_0.5_μm_thick_by_direct_absorption_percent": 2.5}, "ground_state": {"method": "r²SCAN", "program": "dft", "energy_above_hull_meV_per_atom": 74, "magnetic_order": "none"}, "notes_on_the_results": {"notes": ["Every transition is moved up by 0.55 eV, which makes the least direct gap 3.07 eV, as in HSE06. That is also its band gap, to within 0.02 eV.", "The transition across r²SCAN's least direct gap, at Γ, is forbidden or nearly so: its Kane energy 2|p|²/m is under 0.01 eV. The first transition at that point whose mean Kane energy is 1 eV or more lies 0.07 eV higher.", "Some polarisation reaches 1 per μm at 3.15 eV, and at 3.52 eV all of them do, a spread of 0.37 eV. The first polarisation lies perpendicular to the bc plane and the last along b, 90° apart.", "Up to 10 eV, the mean ε₂, smoothed by 0.1 eV, has peaks of 8.7 at 6.3 eV and 7.6 at 8.0 eV.", "Sunlight (AM1.5G) offers 1.5 mA/cm² above the band gap of 3.06 eV, of which a film 500 nm thick on a mirror, with no reflection at its front, absorbs 1.0. With only the radiative loss of a perfect absorber with that gap, a film's efficiency would be 2.5%.", "The remaining notes are on the crystal's structure and ground state.", "Another structure of this formula, one built by analogy in space group P-4m2, lies 56 meV per atom below the crystal."]}, "run_times": {"this_property": ["HSE06 single point with band energies (8 atoms, 54 k-points, bands at 6 k-points): 14 s on 16 vCPUs (AMD EPYC).", "r²SCAN single point with independent-particle optics (8 atoms, 108 k-points, 77 bands, k·p interpolation between the k-points): 31 s on 4 vCPUs (Intel Xeon).", "r²SCAN single point with independent-particle optics (8 atoms, 108 k-points, 1 k-point for the optics, 16 empty bands): 12 s on 4 vCPUs (Intel Xeon).", "Together these used 6.6 vCPU-minutes."]}}